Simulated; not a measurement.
{"formula": "MnMoF5", "space_group": "C2/c", "property": "dielectric response", "method": {"name": "r²SCAN+U (U = 1.7 eV on Mn and 2.7 eV on Mo) finite displacements for the vibrations and the Born charges, by forces and Berry phases, and HSE06 perturbation theory for the electronic permittivity, at 0 K, in its magnetic order", "program": "dft", "known_error": "In our tests of this method on magnetic insulators in which HSE06 gave a value, most of them with a U, the electronic permittivity was typically 5% from the measured one (12 crystals, whose mean errors reached 10%), and the static one typically 7% (15, many measured at room temperature, whose mean errors reached 21%), but no tested crystal had a moment on a 4d or 5d metal."}, "notes": ["Perturbation theory here doesn't take r²SCAN with spin, so the electronic permittivity is HSE06's, on the same structure.", "The indices and the reflectance, at normal incidence, hold well below the gap and above the vibrations, and the polarisability is by Clausius and Mossotti's relation. A single permittivity is a mean over directions, and the single index and the reflectance follow from the mean electronic permittivity. The principal indices are listed lowest first, and the birefringence is their spread.", "Tensors have x along a and y in the plane of a and b, and a Born tensor is that of the atom at its site's listed position, with a row for each direction of the field. An element's sites are numbered in the structure's order.", "The listed frequencies are harmonic, at Γ and transverse, with each degenerate set given once. Stability away from Γ wasn't calculated.", "The remaining notes are on the crystal's structure and ground state.", "The gap in r²SCAN+U may be too narrow, but a U on Mo or W can also open a gap in a crystal that is really a metal.", "r²SCAN+U can choose the wrong magnetic order, or give one to a crystal that really has none."], "caution": "The crystal's structure or ground state is in some doubt; see the notes after the results.", "values": {"static_permittivity": 8.99, "electronic_permittivity": 2.4, "ionic_permittivity": 6.59, "refractive_index": 1.55, "principal_refractive_indices": [1.53, 1.553, 1.564], "birefringence": 0.034, "reflectance_below_the_gap": 0.046, "electronic_polarisability_Å3_per_formula_unit": 7.72, "static_permittivity_tensor": [[7.15, 0, -4.38], [0, 7.08, 0], [-4.38, 0, 12.7]], "electronic_permittivity_tensor": [[2.42, 0, 0.05], [0, 2.41, 0], [0.05, 0, 2.37]], "born_charges_e": [{"site": "Mn", "mean": 2.53, "tensor": [[2.66, 0, 0.12], [0, 2.54, 0], [0.18, 0, 2.39]]}, {"site": "Mo", "mean": 3.35, "tensor": [[3.33, -0.33, 0.22], [-0.15, 3.48, 0.21], [0.18, 0.26, 3.24]]}, {"site": "F1", "mean": -1.18, "tensor": [[-0.73, 0, 0.66], [0, -0.98, 0], [0.65, 0, -1.84]]}, {"site": "F2", "mean": -1.18, "tensor": [[-0.66, -0.23, 0.19], [-0.15, -1.91, 0.25], [0.19, 0.31, -0.98]]}, {"site": "F3", "mean": -1.17, "tensor": [[-1.98, -0.13, -0.69], [-0.09, -0.61, -0.04], [-0.7, -0.06, -0.92]]}], "infrared_active_frequencies_cm-1": [54, 119, 120, 140, 147, 156, 168, 176, 207, 218, 219, 257, 258, 258, 311, 390, 445, 453, 497, 519, 551], "permittivity_that_each_adds": [3.13, 0.03, 0.46, 0.02, 0.46, 0.22, 0.11, 0.37, 0.07, 0.0, 0.24, 0.07, 0.0, 0.25, 0.01, 0.03, 0.13, 0.34, 0.16, 0.46, 0.04], "other_optical_frequencies_cm-1": [40, 63, 81, 90, 112, 154, 171, 184, 194, 201, 246, 254, 301, 480, 484, 527, 584, 604], "highest_polar_longitudinal_frequency_cm-1": 657}, "structure": {"cell": {"a": 8.867, "b": 6.576, "c": 7.69, "beta": 114.87}, "sites": [["Mn", "4e", 0, 0.4735, 0.25], ["Mo", "4a", 0, 0, 0], ["F", "4e", 0, 0.1221, 0.25], ["F", "8f", 0.0219, 0.3062, 0.9603], ["F", "8f", 0.25, 0.4538, 0.3615]], "relaxed_in": "r²SCAN+U (U = 1.7 eV on Mn and 2.7 eV on Mo)", "starting_structure": "a calculated one from the Alexandria database"}, "ground_state": {"method": "r²SCAN+U", "program": "dft", "energy_above_hull_meV_per_atom": 38, "magnetic_order": "ferrimagnetic", "kind_of_order_is_decided_in_this_method": false}, "notes_on_the_results": {"notes": ["Of the 6.59 that the ions add to the mean permittivity, 3.13 comes from the vibration at 54 cm⁻¹ (kinetic energy 47% F, 28% Mo and 25% Mn). The polar vibrations' mean frequency, weighted by what each adds and taken over inverse squares, is 74 cm⁻¹.", "The lowest optical vibration's kinetic energy is 98% F, and the highest one's 95% F.", "The structure's symmetry forbids piezoelectricity.", "For comparison, the crystal was relaxed again and calculated wholly in PBEsol, with a U of 3.9 eV on Mn and 4.38 eV on Mo. Its volume there is 0.2% larger. Its gap on the k-mesh is then 3.48 eV. That gives a mean electronic permittivity of 2.53 and a static one of 9.14, with the lowest vibration at 43 cm⁻¹. That relaxation, and any run in PBEsol with phonons or Berry phases, count in this record's times, but not in its values.", "The remaining notes are on the crystal's structure and ground state.", "The magnetic order is undecided, since the lowest states are too close to rank with confidence.", "The gap depends on the order: in r²SCAN+U and on the same k-points, another state, with opposed spins and no net moment, has a gap that is 0.10 eV wider."]}, "run_times": {"this_property": ["r²SCAN+U finite-difference Γ-point phonons with their ground state (14 atoms, 48 k-points, spin-polarised): 2.9 min on 16 vCPUs (Intel Xeon).", "r²SCAN+U single point with Berry-phase polarisation, 22 runs (14 atoms, 48 k-points, spin-polarised): 19 to 65 s each on 4 vCPUs (Intel Xeon), summing to 19 min.", "HSE06 single point (14 atoms, 16 k-points, spin-polarised): 24 s on 16 vCPUs (Intel Xeon).", "HSE06 DFPT permittivity and Born charges with their ground state (14 atoms, 16 k-points, further k-points of its own for the field's response, spin-polarised): 9.4 min on 16 vCPUs (Intel Xeon).", "PBEsol+U single point (14 atoms, 48 k-points, spin-polarised): 15 s on 4 vCPUs (Intel Xeon).", "PBEsol+U single point (14 atoms, 243 k-points, spin-polarised): 10 s on 16 vCPUs (AMD EPYC).", "PBEsol+U relaxation (14 atoms, 48 k-points, spin-polarised, 5 steps): 13 s on 16 vCPUs (Intel Xeon).", "PBEsol+U single point with band energies, 2 runs (14 atoms, 243 k-points, spin-polarised): 13 s (bands at 10 k-points) and 36 s (bands at 108 k-points) on 16 vCPUs (Intel Xeon).", "PBEsol+U DFPT Γ-point phonons, permittivity and Born charges with their ground state (14 atoms, 48 k-points, further k-points of its own for the field's response, spin-polarised): 64 s on 16 vCPUs (AMD EPYC).", "Together these used 5.2 vCPU-hours."]}}